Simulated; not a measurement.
{"formula": "K2Na2NbW3O12", "space_group": "Pmm2", "property": "relaxed structure and formation energy", "method": {"name": "r²SCAN+U (U = 3 eV on W)", "program": "dft", "known_error": "On oxides and halides with a U in our tests, it missed measured formation enthalpies by 0.03 eV per atom and volumes by 1% on average. Its competing phases and elements may have used any of our builds. Put on one zero, their energies agreed within 0.13 meV per atom in nine of ten, but about one magnetic run in fifty ended in another state."}, "notes": ["A learned potential took the relaxation's first steps, and DFT finished it. No distortion of lower symmetry was looked for, except any that an order of spins or orbitals brings, so the crystal may be unstable against one.", "The values with spin–orbit coupling rest on a further run, with no atom moved and the spins started along c. All the others leave it out.", "The hull is built from a list of measured and predicted phases of these elements, in the same method. Most of those were relaxed by a learned potential and then loosely by DFT, which in a few left the potential's cell as it was.", "The energies of the metals with a U, and of O₂, F₂ and Cl₂, each have a shift that is fitted to measured formation enthalpies.", "The states at the Fermi level are averaged over about 0.1 eV.", "A label such as W1 counts that element's sites, in the structure's order.", "Our list of phases has no other structure of this formula, so none was compared.", "The relaxed crystal is itself among the listed phases, one from the Materials Project.", "The formation energy isn't corrected for spin–orbit coupling.", "The magnetic orders were compared without spin–orbit coupling, which is strong on W, and can change which is lowest.", "r²SCAN+U can choose the wrong magnetic order, or give one to a crystal that really has none."], "caution": "Some of these results are doubtful; see the notes after them.", "structure": {"cell": {"a": 3.924, "b": 7.878, "c": 7.873}, "sites": [["K", "2g", 0, 0.2495, 0], ["Na", "2g", 0, 0.2435, 0.4931], ["Nb", "1c", 0.5, 0, 0.2508], ["W", "1c", 0.5, 0, 0.7464], ["W", "1d", 0.5, 0.5, 0.2525], ["W", "1d", 0.5, 0.5, 0.7466], ["O", "1a", 0, 0, 0.2553], ["O", "1a", 0, 0, 0.7444], ["O", "1b", 0, 0.5, 0.2546], ["O", "1b", 0, 0.5, 0.7453], ["O", "1c", 0.5, 0, 0.5005], ["O", "1c", 0.5, 0, 0.997], ["O", "1d", 0.5, 0.5, 0.0086], ["O", "1d", 0.5, 0.5, 0.4932], ["O", "2h", 0.5, 0.2429, 0.7442], ["O", "2h", 0.5, 0.2524, 0.2551]], "relaxed_in": "r²SCAN+U (U = 3 eV on W)", "before_relaxation": {"source": "a calculated one from the Materials Project", "space_group": "Pmm2", "cell": {"a": 3.993, "b": 8.031, "c": 8.024}, "sites": [["K", "2g", 0, 0.2488, 0], ["Na", "2g", 0, 0.2487, 0.4973], ["Nb", "1c", 0.5, 0, 0.2515], ["W", "1c", 0.5, 0, 0.7469], ["W", "1d", 0.5, 0.5, 0.2508], ["W", "1d", 0.5, 0.5, 0.7467], ["O", "1a", 0, 0, 0.2528], ["O", "1a", 0, 0, 0.7448], ["O", "1b", 0, 0.5, 0.2526], ["O", "1b", 0, 0.5, 0.7447], ["O", "1c", 0.5, 0, 0.4993], ["O", "1c", 0.5, 0, 0.9971], ["O", "1d", 0.5, 0.5, 0.0078], ["O", "1d", 0.5, 0.5, 0.4911], ["O", "2h", 0.5, 0.2413, 0.7442], ["O", "2h", 0.5, 0.2511, 0.2529]]}}, "values": {"formation_energy_eV_per_atom": -2.368, "energy_above_hull_meV_per_atom": 16, "band_gap_eV": 0.0, "states_at_fermi_level_per_eV_per_atom": 0.07, "unenhanced_sommerfeld_coefficient_mJ_per_K2_per_mol_of_atoms": 0.16, "density_g_per_cm3": 6.55, "volume_Å3_per_atom": 12.17, "magnetic_order": "antiferromagnetic", "kind_of_order_is_decided_in_this_method": true, "net_moment_μB_per_formula_unit": 0.0, "band_gap_with_spin_orbit_eV": 0.0, "states_at_fermi_level_with_spin_orbit_per_eV_per_atom": 0.08, "dimensions_of_bonding": 3, "is_polar": true, "nearest_neighbours_Å": {"W–O": 1.9, "Nb–O": 1.96, "Na–O": 2.68, "K–O": 2.78}, "neighbours": {"K": "12 O (4 at 2.78 and 8 at 2.81 Å) [KO₁₂ cuboctahedron]", "Na": "12 O at 2.68 to 2.83 Å [NaO₁₂ cuboctahedron]", "Nb": "6 O at 1.96 to 2.00 Å [NbO₆ octahedron]", "W1 and W2": "6 O at 1.90 to 1.97 Å [WO₆ octahedron]", "W3": "6 O at 1.96 to 2.06 Å [WO₆ octahedron]", "O1": "2 Nb at 1.96 Å (178° apart), 2 Na at 2.68 Å and 2 K at 2.81 Å", "O2, O3, O4 and O9": "2 W at 1.91 to 2.03 Å (179° apart), 2 Na at 2.76 to 2.83 Å and 2 K at 2.81 Å", "O5": "1 W at 1.94 Å, 1 Nb at 1.97 Å (W–O–Nb 180°) and 4 Na at 2.74 Å", "O6": "1 W at 1.97 Å, 1 Nb at 2.00 Å (W–O–Nb 180°) and 4 K at 2.78 Å", "O7": "2 W at 1.92 and 2.06 Å (180° apart) and 4 K at 2.78 Å", "O8": "2 W at 1.90 and 2.00 Å (180° apart) and 4 Na at 2.82 Å", "O10": "1 W at 1.95 Å, 1 Nb at 1.99 Å (W–O–Nb 178°), 2 Na at 2.71 Å and 2 K at 2.81 Å"}, "shortest_distances_of_other_pairs_Å": {"Na–Nb": 3.34, "Na–W": 3.39, "K–Nb": 3.41, "K–W": 3.42, "Na–Na": 3.84, "K–Na": 3.88, "W–W": 3.89, "Nb–W": 3.9, "K–K": 3.92, "Nb–Nb": 3.92}, "lowest_mixture_of_other_formulas": [{"formula": "Na2WO4", "space_group": "Fd-3m", "share_of_atoms": 0.35, "formation_energy_eV_per_atom": -2.284, "structure_is_from": "the Materials Project"}, {"formula": "KNbO3", "space_group": "R3m", "share_of_atoms": 0.25, "formation_energy_eV_per_atom": -2.866, "structure_is_from": "the Materials Project"}, {"formula": "K9W20O60", "space_group": "I4/m", "share_of_atoms": 0.234, "formation_energy_eV_per_atom": -2.27, "structure_is_from": "the Materials Project"}, {"formula": "K2W2O7", "space_group": "P2_1/c", "share_of_atoms": 0.145, "formation_energy_eV_per_atom": -2.32, "structure_is_from": "the Materials Project"}, {"formula": "W", "share_of_atoms": 0.021}], "energy_above_that_mixture_meV_per_atom": 16}, "notes_on_the_results": {"notes": ["Through its 12 O, Na shares faces with 4 Na, 2 Nb and 6 W, and corners with 4 Na. Through its 6 O, Nb shares faces with 4 Na, and corners with 2 Nb (Nb–O–Nb 178°) and 4 W. Through their 6 O, W1 and W2 each share faces with 4 Na, and corners with 2 Nb and 4 W (W–O–W 179 to 180°). Through its 6 O, W3 shares faces with 4 Na, and corners with 6 W (W–O–W 179 to 180°). That count leaves out K.", "The formation energy is relative to bcc K, bcc Na, bcc Nb, W's fitted energy and O₂'s fitted energy.", "The lowest calculated mixture of competing phases rests on the fitted energy of W, with which that metal's compounds are usually off by 0.1 eV for each of its atoms, and seldom by over 0.3. Alloys and other metal-rich compounds of W are left out in r²SCAN+U, and one of them might lower the mixture.", "Occupations of the d shells' natural orbitals, out of 1 for each spin, with U = 3 eV on W: W1, majority 0.66, 0.44, 0.43, 0.37, 0.36 and minority 0.36, 0.35, 0.28, 0.27, 0.26; W2, majority 0.60, 0.37 × 2, 0.36 × 2 and minority 0.37, 0.35, 0.34, 0.33, 0.32; W3, majority 0.86, 0.63, 0.61, 0.34, 0.32 and minority 0.32, 0.30, 0.20, 0.19, 0.18.", "The electrons with a U may settle in several states, and this is the lowest that a search found in this cell.", "Its Fermi level lies about 2.1 eV above a gap of about 0.6 eV, with 6 electrons between them for every 40 atoms.", "The crystal comes out as a metal with its U, which suits insulators: a U favours moments, and an order of charges or orbitals that would open a gap can be missed."]}, "run_times": {"relaxation_and_ground_state": ["r²SCAN+U single point, 16 runs: from 24 s (20 atoms, 72 k-points, light settings) to 84 s (20 atoms, 32 k-points, spin-polarised) on 4 vCPUs (Intel Xeon), summing to 11 min.", "r²SCAN+U single point, 11 runs (spin-polarised): from 12 s (40 atoms, 36 k-points, light settings) to 3.7 min (20 atoms, 400 k-points) on 16 vCPUs, summing to 11 min.", "r²SCAN+U search for the lowest filling of the orbitals, 2 runs (spin-polarised, light settings): 67 s (40 atoms, 6 k-points) and 15 min (20 atoms, 12 k-points) on 4 vCPUs (Intel Xeon).", "r²SCAN+U relaxation, 6 runs: from 36 s (40 atoms, 80 k-points, spin-polarised, 5 steps) to 73 s (40 atoms, 210 k-points, spin-polarised, 6 steps) on 16 vCPUs, summing to 4.8 min.", "r²SCAN+U single point, 2 runs (40 atoms, 12 k-points, spin-polarised, light settings): 65 s to 1.7 min each on 4 vCPUs (Intel Xeon).", "r²SCAN+U single point with band energies (40 atoms, 210 k-points, bands at 112 k-points, spin-polarised): 1.7 min on 16 vCPUs (AMD EPYC).", "r²SCAN+U single point with density of states (40 atoms, 42 k-points, 336-point k-mesh for the density of states, spin-polarised): 55 s on 16 vCPUs (AMD EPYC).", "r²SCAN+U+SOC single point with density of states (40 atoms, 42 k-points, 336-point k-mesh for the density of states): 7.1 min on 16 vCPUs (Intel Xeon).", "Together these used 8.8 vCPU-hours."]}}